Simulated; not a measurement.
{"formula": "MgI2", "space_group": "P-3m1", "property": "Bader charges", "method": {"name": "r²SCAN+rVV10, with Bader's analysis of the density", "program": "our DFT code", "known_error": "In our tests on over 100 crystals, our DFT code's and VASP's mean charges of an element differed by 0.01 e in the median, and by about 0.3 e at most, in perchlorates, where our DFT code's match a calculation with all the electrons."}, "notes": ["A Bader charge is not an oxidation state: in a salt it's usually smaller, and in an alloy it also counts how the atoms share the space.", "Our own script averages the atoms' charges, and gives any maximum of the density on a bond between two like atoms of a non-metal or metalloid to those atoms.", "The values leave out spin–orbit coupling.", "The remaining notes are on the crystal's structure and ground state.", "The gap of a halide in r²SCAN+rVV10 is typically 25 to 35% too narrow, by our tests.", "With spin–orbit coupling a gap in r²SCAN+rVV10 is usually too narrow, so it needn't be nearer the real one than the gap without."], "structure": {"cell": {"a": 4.154, "c": 6.881}, "sites": [["Mg", "1a", 0, 0, 0], ["I", "2d", "1/3", "2/3", 0.2425]], "relaxed_in": "r²SCAN+rVV10", "starting_structure": "a measured one from the Crystallography Open Database"}, "values": {"mean_charges_e": {"Mg": 1.68, "I": -0.84}, "mean_basin_volumes_Å3": {"Mg": 6.5, "I": 48.1}}, "ground_state": {"method": "r²SCAN+rVV10", "program": "our DFT code", "energy_above_hull_meV_per_atom": 0, "magnetic_order": "none"}, "run_times": {"this_property": ["Our DFT code, r²SCAN+rVV10 single point with Bader charges (3 atoms, 450 k-points): 8 s on 4 vCPUs (AMD EPYC)."]}}